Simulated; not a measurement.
{"formula": "ScAgIn", "space_group": "P-62m", "property": "orbital make-up of the electronic states", "method": {"name": "r²SCAN, with Löwdin's projections of the states", "program": "our DFT code", "known_error": "In our tests on 61 crystals, our DFT code and VASP agreed within 0.05 eV on a centre and 1 point on a share nine times in ten, but another choice of orbitals often changes a share by 10 to 60% of itself, and typically moves a centre by 0.1 eV, or by 0.3 for an early metal's d and 0.7 for a metal's p."}, "notes": ["Our DFT code projects the states on free atoms' orbitals, made orthogonal by Löwdin's method, and our own script averages over energy, so counts and shares are approximate.", "A shell's centre is the mean energy of the middle 80% of its filled states, over all its element's atoms, and its marks are the means around their 10% and 90% points. Its count includes its share of the bonds, so a formally empty shell has one too.", "Energies are from the Fermi level, and states are counted down to −12 eV, or −17 for Sc 3d, In 5s and In 5p. A shell may have gaps between its marks, so its centre is a mean and needn't be a level. Weight in a distant band can pull a mark far out, and the centre too.", "Densities of states are of both spins, and are converged to about 5%, except beside narrow peaks and in dips. Those at the Fermi level are averaged over about 0.1 eV, so beside a steep edge they take in its tail.", "The rest of the states lies in shells that aren't named, such as most elements' outer s, or in no orbital, as between the atoms. Most metals' empty p shells aren't projected on, so their neighbours' counts and shares take in part of that weight.", "The d shell of Sc is wide enough to take in part of the neighbours' states, so its weight in the filled states and at the Fermi level can be too high.", "These states are calculated without spin–orbit coupling, which would split In 5p."], "values": {"filled_shells": {"Sc 3d": {"electrons_per_atom": 1.8, "centre_eV": -1.81, "lower_mark_eV": -5.6, "upper_mark_eV": -0.3}, "Ag 4d": {"electrons_per_atom": 9.7, "centre_eV": -5.62, "lower_mark_eV": -6.2, "upper_mark_eV": -4.9}, "In 5s": {"electrons_per_atom": 1.3, "centre_eV": -6.12, "lower_mark_eV": -8.2, "upper_mark_eV": -2.4}, "In 5p": {"electrons_per_atom": 2.7, "centre_eV": -2.76, "lower_mark_eV": -6.3, "upper_mark_eV": -0.7}}, "states_at_the_fermi_level_per_eV_per_atom": 0.38, "mean_states_per_eV_per_atom_in_ranges_from_the_fermi_level": {"−1.5 to 0 eV": 0.5, "−0.3 to 0 eV": 0.3, "0 to 0.3 eV": 0.67, "0 to 1.5 eV": 0.85}, "shares_at_the_fermi_level_percent": {"Sc 3d": 66, "In 5p": 14, "Ag 4d": 5, "In 5s": 2, "the rest": 13}, "states_at_the_fermi_level_per_eV_per_atom_of_its_element": {"Sc 3d": 0.76, "Ag 4d": 0.052, "In 5s": 0.025, "In 5p": 0.16}}, "structure": {"cell": {"a": 7.781, "c": 3.535}, "sites": [["Sc", "3f", 0.3891, 0, 0], ["Ag", "1a", 0, 0, 0], ["Ag", "2d", "1/3", "2/3", 0.5], ["In", "3g", 0.7204, 0, 0.5]], "relaxed_in": "r²SCAN", "starting_structure": "a calculated one from the Open Quantum Materials Database"}, "ground_state": {"method": "r²SCAN", "program": "our DFT code", "energy_above_hull_meV_per_atom": 9, "magnetic_order": "none"}, "notes_on_the_results": {"notes": ["Within 1.5 eV of the Fermi level the density of states, per eV and atom and averaged over about 0.1 eV, is highest (1.46) at +1.40 eV. Within 1.5 eV of the Fermi level it is lowest (0.29) at −0.15 eV."]}, "run_times": {"this_property": ["Our DFT code, r²SCAN single point with density of states (9 atoms, 360 k-points, 1,900-point k-mesh for the density of states): 25 s on 16 vCPUs (AMD EPYC)."]}}